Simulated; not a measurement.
{"formula": "CuSb6O8(SO4)2", "space_group": "P-1", "property": "magnetic ordering temperature, exchange couplings and magnons", "method": {"name": "r²SCAN+rVV10 fit to collinear orders' energies, with a classical Monte Carlo", "program": "The DFT code and UppASD 6.0.2", "known_error": "Our tests had too few crystals with such spins to give its error."}, "notes": ["The couplings are from the energies of collinear orders, with the relaxed crystal held. 14 runs were made, in cells of up to 50 atoms. The k-meshes have 12 to 18 points.", "The Curie–Weiss temperature is much rougher than an ordering temperature, and can have the wrong sign where couplings compete.", "With the same couplings, quantum spins S would have mean-field and Curie–Weiss temperatures (S + 1)/S times as large as these classical ones.", "The values leave out spin–orbit coupling.", "The remaining notes are on the crystal's structure and ground state.", "r²SCAN binds monovalent Cu in oxides too weakly against divalent Cu and the metal, by about 0.1 eV for each Cu atom in our test against measurement. So it makes Cu₂O unstable against CuO and Cu, though the real one is stable.", "Without a U, the gap in r²SCAN+rVV10 of a compound with moments on an open d shell can be several times too narrow.", "r²SCAN+rVV10 can choose the wrong magnetic order, or give one to a crystal that really has none."], "caution": "Some of these results are doubtful; see the notes after them.", "structure": {"cell": {"a": 5.514, "b": 7.654, "c": 9.263, "alpha": 96.38, "beta": 93.7, "gamma": 109.89}, "sites": [["Cu", "1a", 0, 0, 0], ["Sb", "2i", 0.2963, 0.9822, 0.7195], ["Sb", "2i", 0.3423, 0.3561, 0.303], ["Sb", "2i", 0.3432, 0.6635, 0.9829], ["O", "2i", 0.0361, 0.1601, 0.1835], ["O", "2i", 0.058, 0.5187, 0.2715], ["O", "2i", 0.1056, 0.2602, 0.5981], ["O", "2i", 0.2482, 0.85, 0.2533], ["O", "2i", 0.3232, 0.7343, 0.4791], ["O", "2i", 0.3313, 0.129, 0.9227], ["O", "2i", 0.4422, 0.7985, 0.7961], ["O", "2i", 0.4639, 0.48, 0.1278], ["S", "2i", 0.1284, 0.7121, 0.3559]], "relaxed_in": "r²SCAN+rVV10", "starting_structure": "a measured one from the Crystallography Open Database"}, "values": {"neel_temperature_K": null}, "ground_state": {"method": "r²SCAN+rVV10", "program": "dft", "energy_above_hull_meV_per_atom": 9, "magnetic_order": "antiferromagnetic"}, "notes_on_the_results": {"notes": ["The fit is too poor for any of the figures below to be given as a value. Such a misfit comes from couplings of more than two spins, from orbitals that are filled differently in different orders, or from longer couplings than could be fitted.", "They are fitted to E = −Σ J e·e over pairs of unit vectors, so a positive J favours parallel spins. There are 4 couplings, out to 9.3 Å, which take in those of longer bonds. Of the couplings, 3 are too small to tell from none, and taken as none. The fit misses the energies by 0.16 meV per spin, where those energies span 1.3 meV per spin. The spins are Cu 1.0 μB, by the orders' net moments.", "The chief couplings in meV, each with the first atom's number of such neighbours and how their spins lie: Cu–Cu −0.49 (2 at 7.65 Å, opposed).", "All of one atom's couplings add up to: Cu +0.99 meV. In such a sum each counts as positive where it favours this order. In the model, parallel spins lie 0.99 meV per spin above this order, with the structure held.", "In the model this order is stable against every small turn, so no spiral, canting or other order lies lower.", "In a classical Monte Carlo (UppASD) it orders at 0.12 K, against 3.8 K in mean field. Its couplings of over a twentieth of the strongest join the spins only into chains. The Monte Carlo's figure then rests on what little holds the order together, and on the shape of the sample that was simulated, so it isn't given as a value. Whether and where the real crystal orders would also depend on quantum fluctuations and on the anisotropy, which is left out. The Curie–Weiss temperature is −3.8 K.", "Magnons, by UppASD's linear spin-wave theory without anisotropy: their band is 2.0 meV wide, and long waves travel at 2.3 km/s in the fastest direction. The long waves' speed in the slowest direction couldn't be settled."]}, "run_times": {"this_property": ["r²SCAN+rVV10 single point, 14 runs (50 atoms, spin-polarised): from 47 s (12 k-points) to 89 s (18 k-points) on 16 vCPUs (AMD EPYC), summing to 16 min.", "UppASD, classical Heisenberg Monte Carlo temperature scan with the model's ground state and spin waves (2 spins and 2 couplings per cell, supercells of some thousands of spins): 22 s on 16 vCPUs (AMD EPYC).", "Together these used 4.2 vCPU-hours."]}}